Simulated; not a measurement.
{"material": "amorphous SiO₂/largely crystalline HfO₂ with an oxide layer of 75% Sc and 25% C", "family": "dipole layers between amorphous silica and largely crystalline hafnia", "design": {"dopant": "Sc", "codopant": "C", "share": 25}, "added_cations_1e14_per_cm2": {"C": 1.81, "Sc": 5.44}, "method": "Learned potentials made this structure. NEP89 quenched the two films, and PET-MAD relaxed them, and then, with every mass set to 25 u, melted the middle of the stack at 5000 K, held it at 3200 K for 4.5 ps, cooled it to 1400 K in 9 ps and then to 100 K, and relaxed it. r²SCAN at 500 eV (PAW, Γ point, dipole correction) then relaxed it for up to 12 steps, towards 0.12 eV/Å. Atoms tagged 0 stayed where the potentials put them, and those tagged 2 moved as one body. The undoped stacks' and crystalline oxides' values were calculated beforehand in the DFT code, with the same PAW files. A threshold shift is the vacuum step of a blank, which is the same stack with a layer of HfO₂, less this stack's. In trials with C alone, no chain of bonds joined the silica to the hafnia in 12 of 16 cells. The shift of such a cell is that of two separate faces with the oxide between them, and not of a bonded gate stack. About half of the carbon was free CO₂.", "check_against_measurements": "This method missed its check: for six elements, differences between mean shifts were 0.32 V off, where 0.25 was allowed and predicting no change gives 0.44. That supports a large change's direction, and not its size. The other quantities are unchecked. No measured shift was compared for C. Measured with Sc alone, in other stacks: −0.05 V for a whole film of its oxide, with fixed charge taken out (Adachi et al., ECS Transactions 11(4), 157, 2007).", "limits": "There is no silicon channel, gate metal or fixed charge, and the layer was put at the interface by hand. The potentials have no explicit long-range electrostatics. PET-MAD's energies favour large dipoles more than r²SCAN's do, so it probably exaggerates differences between layers. The slab's free faces can set its gap. The melt's height is fixed by an assumed volume for each oxide, which the added thickness mostly repeats.", "note": "This is one small glass. Its step scatters from glass to glass by 0.6 to 1.2 V, depending on the layer, so only the mean of many is a prediction. A state's shares are as the DFT code divides it among the atoms, and another division would give other shares.", "zero_of_the_shifts": "The blank only adds HfO₂ to HfO₂, which should shift nothing, yet its vacuum step lies 0.26 ± 0.05 V from that of the stack with no layer, for an unknown cause. So the zero of these shifts is unsure by about that much, and those from the blank were mostly more negative than the measured ones. This layer's mean shift is negative from the blank and positive from the stack with no layer, so the calculation doesn't show which way it moves a threshold.", "threshold_shift_of_all_cells_V": {"mean": -0.112, "standard_error": 0.085, "cells": 128, "mean_from_the_stack_with_no_layer": 0.152}, "r2SCAN": {"vacuum_step_hafnia_less_silica_eV": -0.672, "slab_gap_eV": 3.822, "highest_filled_state_shares": {"O": 0.95, "Si": 0.0, "Hf": 0.01, "Sc": 0.02, "C": 0.03}, "lowest_empty_state_shares": {"O": 0.36, "Si": 0.03, "Hf": 0.01, "Sc": 0.31, "C": 0.28}, "threshold_shift_V": -0.623, "largest_force_left_eV_per_angstrom": 0.111, "dopants": {"C": {"effective_coordination_number": 2.68, "oxygen_bond_angstrom": 1.269, "share_of_its_oxygens_on_Si": 0.33, "share_of_its_oxygens_on_Hf": 0.17}, "Sc": {"effective_coordination_number": 4.77, "oxygen_bond_angstrom": 2.07, "share_of_its_oxygens_on_Si": 0.5, "share_of_its_oxygens_on_Hf": 0.4}}, "Si_O_Si_bridges": 41, "oxygens_on_one_Si": 14, "O_O_bonds": 0}, "structure_from_the_learned_potentials": {"cell_angstrom": [10.5, 10.5, 29.0], "elements": "O O Si O O O O Si O O O Si O O O Si O Si Si O O O O O O O Si O Si Si O O O Si O O Si O Si O Si O O O O Si O O Si O Si O O O O Si O O Si O O Si Si O O Si Si O Si Si O O O O Hf O O O O O O O O O Hf Hf O Hf Hf O O Hf O Hf O O O Hf O Hf Hf O O O O O O Hf Hf O O O Hf Hf O O Hf O Hf O O Hf O O O Hf O O O O Hf Hf O Hf O O O Hf O O O O Hf Hf Sc C O Sc O O O Sc O O O Sc O Sc O O O C Sc O O", "tags": "100010011000011001001011001001101010111110011001111100111000010011110011221211122212221211122112112121212221221112121211222212211112221121112121111111111111111111111", "positions_angstrom": [[6.422, 9.091, 9.879], [10.329, 9.98, 5.447], [3.38, 1.358, 6.15], [6.757, 5.049, 8.344], [0.77, 9.127, 9.901], [6.169, 8.656, 5.647], [4.841, 9.188, 7.829], [3.477, 9.567, 11.933], [6.549, 4.174, 13.561], [3.032, 5.545, 5.222], [8.821, 7.913, 5.523], [7.364, 7.682, 6.19], [7.902, 3.769, 6.375], [8.352, 7.395, 10.222], [3.188, 2.193, 10.44], [0.332, 0.782, 6.265], [10.494, 8.426, 7.555], [4.169, 2.093, 9.165], [10.331, 9.633, 8.644], [9.469, 2.91, 8.371], [10.236, 2.576, 10.751], [4.723, 3.605, 8.971], [4.416, 6.084, 9.456], [5.304, 0.932, 9.401], [10.488, 4.592, 6.667], [1.016, 7.548, 5.256], [10.094, 3.701, 9.64], [3.54, 8.05, 5.884], [9.413, 3.357, 6.81], [6.728, 5.321, 12.426], [5.819, 6.582, 12.767], [0.295, 0.471, 7.869], [9.577, 3.333, 13.233], [10.304, 8.426, 5.925], [4.563, 8.978, 12.994], [1.853, 0.997, 5.83], [1.314, 7.896, 10.794], [8.283, 5.855, 12.338], [3.014, 2.133, 12.079], [9.984, 0.782, 12.678], [8.691, 0.432, 13.602], [9.912, 2.078, 5.943], [6.963, 6.157, 5.887], [6.283, 4.754, 10.929], [0.958, 4.482, 9.141], [3.625, 4.202, 5.988], [1.872, 6.428, 7.387], [2.244, 8.444, 12.039], [7.763, 8.493, 9.231], [3.924, 9.452, 10.373], [5.615, 4.833, 9.487], [8.088, 9.451, 13.615], [3.558, 1.579, 7.757], [3.666, 2.724, 5.298], [5.054, 1.028, 14.729], [5.104, 9.818, 9.313], [4.047, 2.985, 12.942], [4.324, 0.111, 5.683], [2.386, 6.914, 5.904], [5.187, 4.408, 6.355], [7.48, 7.823, 7.79], [9.147, 6.267, 11.042], [4.714, 9.126, 6.228], [2.556, 3.998, 7.211], [0.159, 6.891, 11.307], [4.24, 7.134, 16.316], [10.455, 2.332, 12.354], [8.838, 1.099, 15.12], [6.7, 4.818, 6.732], [1.29, 4.928, 7.623], [9.201, 4.944, 10.133], [8.801, 9.737, 9.113], [6.4, 5.722, 23.714], [1.15, 8.476, 21.953], [2.74, 8.492, 18.445], [1.141, 5.748, 21.762], [3.433, 5.872, 11.47], [5.461, 1.341, 17.707], [8.237, 9.964, 17.975], [4.653, 8.478, 21.942], [4.652, 0.503, 21.757], [6.4, 0.472, 23.709], [1.04, 4.634, 18.131], [2.897, 5.723, 23.708], [9.902, 9.596, 22.251], [8.148, 1.759, 23.346], [2.83, 4.564, 20.028], [8.148, 7.008, 23.344], [1.246, 0.763, 19.613], [3.147, 1.819, 19.406], [3.235, 2.937, 16.188], [4.65, 1.76, 23.34], [4.648, 3.226, 21.951], [4.836, 0.575, 19.601], [6.459, 1.946, 19.895], [9.899, 8.161, 23.778], [6.535, 9.841, 20.041], [8.175, 0.719, 19.694], [6.397, 8.163, 23.765], [2.718, 3.426, 18.221], [4.649, 7.013, 23.335], [4.65, 9.476, 18.278], [6.397, 2.913, 23.775], [9.924, 1.873, 19.992], [1.145, 3.224, 21.95], [9.896, 5.719, 23.714], [8.155, 8.473, 21.953], [9.914, 8.559, 18.561], [9.895, 4.342, 22.244], [9.896, 2.911, 23.771], [8.297, 2.041, 18.048], [9.896, 4.606, 20.128], [8.039, 6.014, 19.58], [2.896, 4.344, 22.244], [9.85, 9.848, 20.118], [2.903, 8.162, 23.765], [4.57, 5.817, 19.572], [9.903, 0.47, 23.723], [9.912, 3.323, 18.575], [3.697, 6.599, 17.775], [2.897, 2.912, 23.771], [2.902, 9.595, 22.24], [8.155, 0.497, 21.766], [4.65, 5.748, 21.758], [2.875, 7.14, 19.981], [1.148, 1.759, 23.343], [2.904, 0.471, 23.707], [4.682, 4.196, 18.188], [1.117, 9.838, 18.209], [6.341, 9.765, 16.023], [6.489, 3.261, 18.3], [6.399, 4.344, 22.245], [8.146, 3.219, 21.951], [1.146, 7.01, 23.342], [6.388, 4.647, 20.066], [1.056, 2.16, 18.123], [8.147, 5.747, 21.762], [1.11, 6.003, 19.659], [6.753, 2.93, 16.032], [2.892, 9.883, 20.094], [1.145, 0.501, 21.762], [1.011, 7.374, 18.11], [6.406, 9.595, 22.24], [6.596, 8.534, 17.881], [4.921, 2.987, 14.7], [2.187, 2.048, 15.751], [1.161, 2.519, 15.337], [6.193, 10.04, 13.905], [5.829, 7.28, 16.532], [3.869, 6.274, 15.005], [2.478, 7.074, 9.856], [4.354, 0.048, 16.364], [3.111, 0.53, 12.39], [9.836, 7.116, 19.984], [1.534, 2.559, 12.507], [7.999, 2.992, 14.303], [3.441, 8.592, 16.295], [4.035, 6.949, 13.201], [8.312, 7.406, 18.005], [2.511, 0.821, 15.926], [6.184, 7.086, 19.364], [3.442, 6.315, 10.307], [7.432, 0.929, 16.528], [7.325, 1.31, 13.205], [8.167, 4.551, 18.182]]}, "structure_after_r2SCAN": {"cell_angstrom": [10.5, 10.5, 29.0], "elements": "O O Si O O O O Si O O O Si O O O Si O Si Si O O O O O O O Si O Si Si O O O Si O O Si O Si O Si O O O O Si O O Si O Si O O O O Si O O Si O O Si Si O O Si Si O Si Si O O O O Hf O O O O O O O O O Hf Hf O Hf Hf O O Hf O Hf O O O Hf O Hf Hf O O O O O O Hf Hf O O O Hf Hf O O Hf O Hf O O Hf O O O Hf O O O O Hf Hf O Hf O O O Hf O O O O Hf Hf Sc C O Sc O O O Sc O O O Sc O Sc O O O C Sc O O", "tags": "100010011000011001001011001001101010111110011001111100111000010011110011221211122212221211122112112121212221221112121211222212211112221121112121111111111111111111111", "positions_angstrom": [[6.411, 9.074, 9.89], [10.329, 9.98, 5.447], [3.38, 1.358, 6.15], [6.757, 5.049, 8.344], [0.771, 9.118, 9.89], [6.169, 8.656, 5.647], [4.841, 9.188, 7.829], [3.454, 9.552, 11.898], [6.624, 4.091, 13.487], [3.032, 5.545, 5.222], [8.821, 7.913, 5.523], [7.364, 7.682, 6.19], [7.902, 3.769, 6.375], [8.35, 7.398, 10.22], [3.22, 2.073, 10.377], [0.332, 0.782, 6.265], [10.494, 8.426, 7.555], [4.222, 2.072, 9.135], [10.331, 9.633, 8.644], [9.469, 2.91, 8.371], [10.27, 2.606, 10.732], [4.723, 3.605, 8.971], [4.433, 6.091, 9.415], [5.386, 0.934, 9.335], [10.488, 4.592, 6.667], [1.016, 7.548, 5.256], [10.096, 3.717, 9.628], [3.54, 8.05, 5.884], [9.413, 3.357, 6.81], [6.762, 5.291, 12.413], [5.862, 6.572, 12.73], [0.295, 0.471, 7.869], [9.734, 3.327, 13.239], [10.304, 8.426, 5.925], [4.6, 8.941, 12.868], [1.853, 0.997, 5.83], [1.316, 7.874, 10.759], [8.316, 5.828, 12.325], [3.068, 2.068, 12.005], [10.257, 0.783, 12.548], [8.912, 0.34, 13.34], [9.912, 2.078, 5.943], [6.963, 6.157, 5.887], [6.293, 4.75, 10.913], [0.96, 4.501, 9.138], [3.625, 4.202, 5.988], [1.872, 6.428, 7.387], [2.251, 8.399, 12.002], [7.759, 8.492, 9.233], [3.901, 9.52, 10.331], [5.619, 4.832, 9.482], [8.346, 9.348, 13.249], [3.558, 1.579, 7.757], [3.666, 2.724, 5.298], [5.354, 0.802, 14.503], [5.115, 9.828, 9.3], [4.23, 2.782, 12.808], [4.324, 0.111, 5.683], [2.386, 6.914, 5.904], [5.187, 4.408, 6.355], [7.48, 7.823, 7.79], [9.149, 6.261, 11.02], [4.714, 9.126, 6.228], [2.556, 3.998, 7.211], [0.172, 6.858, 11.258], [4.455, 6.722, 16.037], [10.613, 2.374, 12.312], [8.974, 0.932, 14.888], [6.7, 4.818, 6.732], [1.29, 4.928, 7.623], [9.18, 4.954, 10.085], [8.795, 9.736, 9.099], [6.613, 5.343, 23.389], [1.363, 8.097, 21.628], [2.95, 8.114, 18.134], [1.354, 5.37, 21.437], [3.434, 5.844, 11.41], [5.675, 0.943, 17.391], [8.419, 9.602, 17.642], [4.867, 8.099, 21.616], [4.865, 0.124, 21.432], [6.613, 0.093, 23.384], [1.252, 4.248, 17.821], [3.11, 5.345, 23.383], [10.116, 9.217, 21.926], [8.361, 1.38, 23.021], [3.038, 4.192, 19.716], [8.362, 6.629, 23.018], [1.448, 0.374, 19.291], [3.356, 1.432, 19.102], [3.393, 2.531, 15.916], [4.863, 1.382, 23.015], [4.862, 2.848, 21.626], [5.043, 0.186, 19.283], [6.648, 1.558, 19.592], [10.113, 7.782, 23.453], [6.742, 9.451, 19.711], [8.373, 0.34, 19.378], [6.611, 7.784, 23.44], [2.923, 3.036, 17.932], [4.862, 6.634, 23.01], [4.86, 9.088, 17.936], [6.61, 2.534, 23.45], [10.126, 1.497, 19.68], [1.359, 2.845, 21.625], [10.11, 5.34, 23.389], [8.369, 8.094, 21.628], [10.13, 8.179, 18.226], [10.108, 3.964, 21.918], [10.109, 2.532, 23.446], [8.479, 1.68, 17.76], [10.108, 4.238, 19.806], [8.262, 5.645, 19.263], [3.109, 3.965, 21.918], [10.062, 9.471, 19.779], [3.116, 7.784, 23.44], [4.779, 5.444, 19.271], [10.116, 0.092, 23.398], [10.118, 2.937, 18.267], [3.913, 6.223, 17.494], [3.11, 2.533, 23.446], [3.116, 9.217, 21.915], [8.368, 0.118, 21.44], [4.864, 5.369, 21.433], [3.083, 6.776, 19.674], [1.361, 1.381, 23.018], [3.117, 0.093, 23.382], [4.874, 3.823, 17.873], [1.335, 9.46, 17.882], [6.556, 9.397, 15.662], [6.693, 2.916, 18.018], [6.613, 3.966, 21.92], [8.359, 2.841, 21.626], [1.36, 6.631, 23.017], [6.6, 4.277, 19.748], [1.26, 1.772, 17.816], [8.36, 5.368, 21.437], [1.324, 5.625, 19.338], [6.895, 2.686, 15.84], [3.108, 9.501, 19.764], [1.358, 0.122, 21.437], [1.232, 6.992, 17.793], [6.619, 9.217, 21.915], [6.811, 8.149, 17.565], [5.072, 2.778, 14.57], [2.386, 1.603, 15.445], [1.363, 2.045, 14.996], [6.424, 9.848, 13.58], [6.042, 6.889, 16.219], [4.025, 5.83, 14.766], [2.49, 7.072, 9.813], [4.602, -0.347, 16.034], [2.954, 0.474, 12.373], [10.053, 6.752, 19.655], [1.672, 2.741, 12.376], [8.088, 2.842, 14.124], [3.661, 8.178, 15.938], [4.051, 6.884, 13.134], [8.523, 7.032, 17.689], [2.747, 0.39, 15.618], [6.396, 6.705, 19.036], [3.451, 6.309, 10.256], [7.576, 0.598, 16.256], [7.558, 1.215, 12.912], [8.387, 4.189, 17.876]]}, "run_times": ["melt and quench of 2 cells with the learned potential PET-MAD, 64 runs (165 atoms): 2,082 to 5,912 s each on 4 vCPUs (AMD EPYC, Intel Xeon).", "r²SCAN relaxation, 128 runs (165 atoms): 123 to 1,053 s each on 16 vCPUs (AMD EPYC, Intel Xeon).", "HSE06 single point, 4 runs (165 atoms): 531 to 640 s each on 16 vCPUs (AMD EPYC, Intel Xeon)."]}